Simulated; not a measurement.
{"formula": "Ba2BiMnSe5", "space_group": "Cmc2_1", "property": "magnetic ground state among collinear orders", "method": {"name": "r²SCAN+rVV10", "program": "dft", "known_error": "On metals of V to Ni other than oxides and halides in our tests, it told rightly whether a magnet has a net moment or is an antiferromagnet in 82 of 96, made strong magnets' net moments 14% too large on average, and gave moments to 13 of 22 that have no magnetic order. Its competing phases and elements may have used any of our builds. Put on one zero, their energies agreed within 0.13 meV per atom in nine of ten, but about one magnetic run in fifty ended in another state."}, "notes": ["The moments are spins alone, and a site's is that within a sphere whose radius is about 0.4 of its atom's shortest bond.", "A label such as Se1 counts that element's sites, in the structure's order.", "The values with spin–orbit coupling rest on a further run, with no atom moved and the spins started along c. All the others leave it out.", "The polarisation is averaged over about 0.1 eV.", "Without a U, r²SCAN+rVV10 can turn an insulating sulfide or selenide with moments into a metal, as r²SCAN did GaV₄S₈ in our tests, though most such metals had no gap in HSE06 either.", "r²SCAN+rVV10 can give a metal moments that are too large, or that the real one lacks, and can choose the wrong order."], "caution": "Some of these results are doubtful; see the notes after them.", "structure": {"cell": {"a": 4.349, "b": 18.589, "c": 13.152}, "sites": [["Ba", "4a", 0, 0.1165, 0], ["Ba", "4a", 0, 0.1286, 0.3589], ["Bi", "4a", 0, 0.2023, 0.6606], ["Mn", "4a", 0, 0.4489, 0.2662], ["Se", "4a", 0, 0.0246, 0.6856], ["Se", "4a", 0, 0.2938, 0.0144], ["Se", "4a", 0, 0.3189, 0.3187], ["Se", "4a", 0, 0.3478, 0.6782], ["Se", "4a", 0, 0.4932, 0.9289]], "relaxed_in": "r²SCAN+rVV10", "starting_structure": "a calculated one from the Alexandria database"}, "values": {"magnetic_order": "ferromagnetic", "kind_of_order_is_decided_in_this_method": true, "net_moment_μB_per_formula_unit": 4.0, "magnetisation_T": 0.18, "site_moments_μB": {"Mn": 3.84, "Se1": -0.1, "Se5": -0.08}, "spin_polarisation_at_fermi_level_percent": 100, "whole_band_gap_of_the_insulating_spin_eV": 1.99, "with_spin_orbit": {"sizes_of_spin_moments_μB": {"Mn": 3.84}, "net_spin_moment_μB_per_formula_unit": 4.01}, "without_it_on_the_same_k_points": {"sizes_of_spin_moments_μB": {"Mn": 3.84}, "net_spin_moment_μB_per_formula_unit": 4.0}, "list_of_orders": [{"order": "parallel spins", "energy_meV_per_magnetic_atom": 0}, {"order": "spins opposed in none of the Mn–Mn pairs at 4.35 Å, none at 6.85 Å and all at 9.55 Å", "energy_meV_per_magnetic_atom": 4.4}, {"order": "spins opposed in none of the Mn–Mn pairs at 4.35 Å, 1/4 at 6.85 Å and all at 9.55 Å", "energy_meV_per_magnetic_atom": 7.1}, {"order": "spins opposed in none of the Mn–Mn pairs at 4.35 Å, half at 6.85 Å and none at 9.55 Å", "energy_meV_per_magnetic_atom": 9.6}, {"order": "spins opposed in all of the Mn–Mn pairs at 4.35 Å, all at 6.85 Å and half at 9.55 Å", "energy_meV_per_magnetic_atom": 28}]}, "ground_state": {"method": "r²SCAN+rVV10", "program": "dft", "energy_above_hull_meV_per_atom": 39}, "notes_on_the_results": {"notes": ["By their coarse meshes of k-points, the list's energies can be several meV off.", "This is the lowest state found from ten collinear starts. The list's distances and energies, per Mn, are from rougher runs with fewer k-points, on the structure relaxed from parallel spins. With the full k-points, and relaxed only where that promised a gain, the best other state lies 5.4 meV per Mn higher. The list leaves out further states, from +10.4 up.", "It is a half-metal, with its gap in the minority spin."]}}